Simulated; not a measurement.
{"formula": "Ni2Rh3Ir", "space_group": "P4/mmm", "property": "altermagnetism and spin splitting", "method": {"name": "r²SCAN", "program": "dft", "known_error": "Its classing of a given order agreed with a second analysis for all 137 antiferromagnets in our tests, so it is as sure as the calculated order and structure."}, "notes": ["The values leave out spin–orbit coupling.", "The remaining notes are on the crystal's structure and ground state.", "The magnetic orders were compared without spin–orbit coupling, which is strong on Rh, and can change which is lowest.", "r²SCAN can give a metal moments that are too large, or that the real one lacks, and can choose the wrong order."], "caution": "The crystal's structure or ground state is in some doubt; see the notes after the results.", "values": {"is_altermagnet": false, "largest_spin_moment_within_a_sphere_μB": 0.98}, "structure": {"cell": {"a": 2.669, "c": 10.897}, "sites": [["Ni", "2g", 0, 0, 0.1609], ["Rh", "1c", 0.5, 0.5, 0], ["Rh", "2h", 0.5, 0.5, 0.3262], ["Ir", "1b", 0, 0, 0.5]], "relaxed_in": "r²SCAN", "starting_structure": "a calculated one from the Alexandria database"}, "ground_state": {"method": "r²SCAN", "program": "dft", "energy_above_hull_meV_per_atom": 41, "magnetic_order": "antiferromagnetic", "kind_of_order_is_decided_in_this_method": false}, "notes_on_the_results": {"notes": ["In the calculated order, spins are parallel out to 7.03 Å, and opposed in all of the Ni–Ni pairs at 7.39 Å and in none at 7.55 Å. That leaves out the Rh atoms with smaller moments. The real crystal's pattern can be another.", "It isn't an altermagnet, since a translation takes one spin's atoms to the other's, which makes the two spins' bands the same at every k-point. None of the orders that were searched is one.", "The remaining notes are on the crystal's structure and ground state.", "The magnetic order is undecided, since the lowest states are too close to rank with confidence."]}}